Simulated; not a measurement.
{"formula": "GeOSe", "space_group": "P2_1/c", "property": "band gap", "method": {"name": "HSE06, without phonons or spin–orbit coupling, but for the values that name the coupling", "program": "dft", "known_error": "In our tests on 150 semiconductors to which it gave 1 to 4 eV, HSE06 missed the measured gap by 0.3 eV on average, and was up to about 1 eV too narrow in ionic ones."}, "notes": ["HSE06's band edges were sought on its k-mesh, at points where the ground state's bands lie at or near their edges, and where its own levels pointed to a narrower gap. So a place that symmetry doesn't fix is usually taken from those bands, and is only rough.", "Coordinates of k are in the reciprocal axes of the conventional cell."], "caution": "The crystal's structure or ground state is in some doubt; see the notes after the results.", "values": {"band_gap_eV": 2.98, "gap_type": "indirect, but nearly direct", "valence_top_at": "near k = (0.1, 0, 0.1)", "conduction_bottom_at": "Γ", "least_direct_gap_eV": 2.99, "least_direct_gap_at": "Γ", "band_gap_with_spin_orbit_eV": 2.97}, "structure": {"cell": {"a": 7.52, "b": 4.986, "c": 7.128, "beta": 102.85}, "sites": [["Ge", "4e", 0.139, 0.1841, 0.2831], ["O", "4e", 0.0664, 0.6471, 0.7185], ["Se", "4e", 0.3357, 0.1806, 0.5893]], "relaxed_in": "r²SCAN+rVV10", "starting_structure": "a calculated one from the Alexandria database"}, "ground_state": {"method": "r²SCAN+rVV10", "program": "dft", "energy_above_hull_meV_per_atom": 104, "band_gap_eV": 2.31, "magnetic_order": "none"}, "notes_on_the_results": {"notes": ["At their nearest, the two edges' k-points lie 0.13 Å⁻¹ apart.", "The gap with spin–orbit coupling is HSE06's, less the 0.01 eV that the coupling takes from the gap in r²SCAN on this structure.", "The remaining notes are on the crystal's structure and ground state.", "The crystal's relaxation moved far from the starting structure."]}, "run_times": {"this_property": ["HSE06 single point with band energies (12 atoms, 50 k-points, bands at 8 k-points): 40 s on 16 vCPUs (AMD EPYC).", "r²SCAN single point, 2 runs (12 atoms): 10 s (36 k-points) and 19 s (150 k-points) on 4 vCPUs (AMD EPYC).", "r²SCAN single point with band energies (12 atoms, 36 k-points, bands at 103 k-points): 11 s on 16 vCPUs (AMD EPYC).", "r²SCAN single point with band energies (12 atoms, 36 k-points, bands at 15 k-points): 10 s on 4 vCPUs (AMD EPYC).", "r²SCAN+SOC single point with band energies (12 atoms, 36 k-points, with a search for the band edges over many further k-points): 18 s on 16 vCPUs (AMD EPYC).", "Together these used 21 vCPU-minutes.", "Of these, the runs added for a study of the band edges with spin–orbit coupling (methods run: r²SCAN, r²SCAN+SOC) used 10 vCPU-minutes.", "A calculation may also rest on runs that weren't added for it."]}}